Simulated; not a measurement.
{"formula": "Sr4GaRuO8", "space_group": "Cmmm", "property": "electronic permittivity and Born charges", "method": {"name": "HSE06 perturbation theory, with the ions held, on the structure from r²SCAN, in its magnetic order and averaged over that order's domains", "program": "dft", "known_error": "In our tests of HSE06 on 15 magnetic insulators, beside four in which it gave no value or didn't finish, the electronic permittivity was typically 6% from the measured one, and no crystal's mean error was much over 10%, except in two compounds of Eu, whose values were 20 and 51% too high, but no tested crystal had a moment on a 4d or 5d metal."}, "notes": ["The indices and the reflectance, at normal incidence, hold well below the gap and above the vibrations, and the polarisability is by Clausius and Mossotti's relation. A single permittivity is a mean over directions, and the single index and the reflectance follow from the mean electronic permittivity. The principal indices are listed lowest first, and the birefringence is their spread.", "Tensors have x along a and y in the plane of a and b, and a Born tensor is that of the atom at its site's listed position, with a row for each direction of the field. An element's sites are numbered in the structure's order.", "The structure's stability wasn't tested in HSE06.", "The remaining notes are on the crystal's structure and ground state.", "r²SCAN can choose the wrong magnetic order, or give one to a crystal that really has none."], "caution": "Some of these results are doubtful; see the notes after them.", "structure": {"cell": {"a": 5.528, "b": 12.47, "c": 5.527}, "sites": [["Sr", "4i", 0, 0.3541, 0], ["Sr", "4j", 0, 0.1432, 0.5], ["Ga", "2a", 0, 0, 0], ["Ru", "2c", 0.5, 0, 0.5], ["O", "4i", 0, 0.1575, 0], ["O", "4j", 0, 0.3404, 0.5], ["O", "8o", 0.2532, 0, 0.254]], "relaxed_in": "r²SCAN", "starting_structure": "a guess, made by putting other elements into another crystal's structure, and relaxing or resizing it with learned potentials"}, "values": {"electronic_permittivity": 4.39, "refractive_index": 2.1, "principal_refractive_indices": [2.051, 2.115, 2.122], "birefringence": 0.072, "reflectance_below_the_gap": 0.125, "electronic_polarisability_Å3_per_formula_unit": 24.1, "electronic_permittivity_tensor": [[4.5, 0, 0], [0, 4.21, 0], [0, 0, 4.48]], "born_charges_e": [{"site": "Sr1", "mean": 2.44, "tensor": [[2.08, 0, 0], [0, 2.59, 0], [0, 0, 2.65]]}, {"site": "Sr2", "mean": 2.55, "tensor": [[2.72, 0, 0], [0, 2.82, 0], [0, 0, 2.11]]}, {"site": "Ga", "mean": 4.29, "tensor": [[4.94, 0, 0], [0, 2.98, 0], [0, 0, 4.97]]}, {"site": "Ru", "mean": 5.76, "tensor": [[6.14, 0, 0], [0, 5.13, 0], [0, 0, 6.01]]}, {"site": "O1", "mean": -2.5, "tensor": [[-2.4, 0, 0], [0, -2.72, 0], [0, 0, -2.37]]}, {"site": "O2", "mean": -2.4, "tensor": [[-1.65, 0, 0], [0, -3.87, 0], [0, 0, -1.67]]}, {"site": "O3", "mean": -2.56, "tensor": [[-3.15, 0, -1.36], [0, -1.44, 0], [-1.36, 0, -3.1]]}]}, "ground_state": {"method": "r²SCAN", "program": "dft", "energy_above_hull_meV_per_atom": 0, "magnetic_order": "antiferromagnetic"}, "notes_on_the_results": {"notes": ["Where the gap without exact exchange is narrow or closed, as it is here, HSE06's electronic permittivity can be far off.", "The remaining notes are on the crystal's structure and ground state.", "Without a U, the gap in r²SCAN of a compound with moments on an open d shell can be several times too narrow.", "The ground state leaves out spin–orbit coupling, which is strong on Ru, and can change or remove the moments, and with them the order and any gap."]}, "run_times": {"this_property": ["HSE06 single point (28 atoms, 12 k-points, spin-polarised): 25 s on 16 vCPUs (AMD EPYC).", "HSE06 DFPT permittivity and Born charges with their ground state (28 atoms, 12 k-points, further k-points of its own for the field's response, spin-polarised): 4.2 min on 32 vCPUs (AMD EPYC).", "Together these used 2.4 vCPU-hours."]}}